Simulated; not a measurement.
{"formula": "CaTaO2N", "space_group": "Pmc2_1", "property": "band gap's change with temperature", "method": {"name": "the non-adiabatic theory of Allen, Heine and Cardona, with r²SCAN's electrons and harmonic phonons from displaced atoms in a supercell, and a learned potential's thermal expansion", "program": "VASP 6.6.1, with our DFT code for the Born charges, the electronic permittivity and the expansion's effect on the gap; UPET 0.3.1 for the learned potentials; phonopy 4.13.0 to test the phonons; and our own scripts for the force constants, the longest polar waves, Fröhlich's estimate and the expansion", "known_error": "In our tests on tetrahedral group IV, III–V and II–VI semiconductors, 12 slopes near 300 K were typically 12% off measurement, mostly too gentle, and 15 zero-point shifts 40% off (most against the values in Miglio et al., arXiv:2011.12765), mostly too large in size, but other crystals may err far more: in LiH the method missed nearly all of the gap's measured fall from 0 to 300 K."}, "notes": ["Each shift, and each change of the cell, is from the static crystal, whose atoms are at rest. A band edge's shift is positive upward in energy. The edges' wave vectors are the ground state's, and a real or warm crystal may order its valleys otherwise. Excitons, spin–orbit coupling and the phonons' anharmonicity are left out.", "The thermal expansion is by the quasi-harmonic approximation to first order, in the learned potential PET-OMAD, on a structure that the potential relaxed and DFT didn't. Its strains are put on the cell that is given, and DFT gives their effect on the gap.", "Such potentials' expansions are typically 10 to 20% off measurement, and sometimes far more, and they often err on which axis expands more.", "The phonons were calculated in one supercell, of 80 atoms and with one wave vector for its electrons, and interpolated to a mesh of 12×14×14, with a correction for longer polar waves.", "A broadening of the levels by 20 meV leaves the polar phonons' part of the slope unsure by about 20%, and usually too steep.", "The interpolation has the atoms' dipoles but not their quadrupoles, which overstates the piezoelectric coupling to sound, and can steepen the gap's fall by a few hundredths of a meV/K.", "With Ta, spin–orbit coupling can change an edge and its shift.", "Fröhlich's binding, αħω, is what the field of the polar phonons alone would give a carrier at its band edge, and is only for comparison. Its mass is the square of the mean of √m over directions and over the edge's bands, a polar phonon's energy from the edge.", "A band edge's k is in the reciprocal vectors of the cell that is given.", "The gap at 300 K is the ground state's gap without spin–orbit coupling plus the shift, so it has that gap's error.", "The remaining notes are on the crystal's structure and ground state.", "The gap in r²SCAN is typically 20 to 30% too narrow, by our tests."], "caution": "Some of these results are doubtful; see the notes after them.", "values": {"slope_at_300_K_meV_per_K": -0.23, "zero_point_shift_meV": -323, "shift_at_300_K_meV": -358, "change_from_0_to_300_K_meV": -35, "band_gap_at_300_K_in_r²SCAN_eV": 1.65, "by_vibrations_at_a_fixed_lattice": {"slope_at_300_K_meV_per_K": -0.3, "zero_point_shift_meV": -341, "shift_at_300_K_meV": -388}, "by_thermal_expansion": {"slope_at_300_K_meV_per_K": 0.07, "zero_point_shift_meV": 18, "shift_at_300_K_meV": 30}, "valence_edge_at_a_fixed_lattice": {"at": "the zone-boundary point k = (0.5, 0, 0)", "slope_at_300_K_meV_per_K": 0.26, "zero_point_shift_meV": 218, "shift_at_300_K_meV": 263}, "conduction_edge_at_a_fixed_lattice": {"at": "Γ", "slope_at_300_K_meV_per_K": -0.04, "zero_point_shift_meV": -123, "shift_at_300_K_meV": -125}, "frohlich_coupling": {"hole": 3.0, "electron": 1.8}, "frohlich_binding_meV": {"hole": 228, "electron": 139}, "frohlich_mass_m_e": {"hole": 2.0, "electron": 0.78}, "mean_electronic_permittivity": 6.1, "mean_static_permittivity": 64.7, "mean_polar_phonon_meV": 77, "mean_phonon_meV": 43, "rms_displacement_along_one_axis_pm": {"N": {"0 K": 5.5, "300 K": 7.6}, "O": {"0 K": 5.7, "300 K": 8.1}, "Ca": {"0 K": 4.9, "300 K": 8.6}, "Ta": {"0 K": 2.7, "300 K": 5.5}}, "volume_change_in_a_learned_potential_percent": {"0 K": 0.7, "300 K": 1.22}, "axes_change_at_300_K_in_a_learned_potential_percent": {"a": 0.4, "b": 0.58, "c": 0.23}}, "measured": ["Measured on CaTaO2N (alloy, Pnma): band gap 2.6 eV.", "Measured on CaTaO2N (Pnma): optical gap 2.4 eV (powder, diffuse reflectance onset).", "Measured on CaTaO2N (perovskite, Pnma): optical gap 2.4 eV (powder, from absorption onset wavelength, diffuse reflectance)."], "structure": {"cell": {"a": 7.788, "b": 5.559, "c": 5.667}, "sites": [["Ca", "2a", 0, 0.2352, 0], ["Ca", "2b", 0.5, 0.2565, 0.0825], ["Ta", "4c", 0.2543, 0.2645, 0.5469], ["O", "2a", 0, 0.329, 0.5475], ["O", "2b", 0.5, 0.1531, 0.5026], ["O", "4c", 0.2034, 0.0378, 0.2348], ["N", "4c", 0.2953, 0.4643, 0.8154]], "relaxed_in": "r²SCAN", "starting_structure": "a calculated one from the Materials Project"}, "ground_state": {"method": "r²SCAN", "program": "our DFT code", "energy_above_hull_meV_per_atom": 1, "band_gap_eV": 2.01, "band_gap_with_spin_orbit_eV": 1.96, "magnetic_order": "none"}, "notes_on_the_results": {"notes": ["A second learned potential, PET-MAD, gives its own expansion, likewise of a structure that it relaxed, which moves the gap by +8 meV at 0 K and +30 meV at 300 K, with a slope of +0.118 meV/K.", "Halving that mesh moves the shifts at 0 and 300 K by 22 and 15 meV, and the slope by 0.05 meV/K.", "Another valley lies close to the valence edge, and may shift differently.", "In VASP's runs for the vibrations, the gap between the wave vectors of the ground state's edges is 1.95 eV before any shift.", "The remaining notes are on the crystal's structure and ground state.", "Learned potentials relaxed some other structures of this formula and put them higher, and DFT didn't calculate them, so one may still be lower."]}, "run_times": {"this_property": ["Our DFT code, r²SCAN single point, 8 runs (20 atoms): from 17 s (72 k-points) to 25 s (150 k-points) on 4 vCPUs (AMD EPYC), summing to 3.1 min.", "Our DFT code, r²SCAN DFPT permittivity and Born charges with their ground state (20 atoms, 72 k-points, further k-points of its own for the field's response): 60 s on 16 vCPUs (AMD EPYC).", "The learned potential PET-OMAD, relaxation, and quasi-harmonic phonons in supercells (20-atom unit cell): 4.3 min on 4 vCPUs (AMD EPYC).", "Our DFT code, r²SCAN single point with band energies, 7 runs (20 atoms, 36 k-points, bands at 48 k-points): 10 to 24 s each on 16 vCPUs, summing to 2.0 min.", "Our DFT code, r²SCAN single point with band energies, 2 runs (20 atoms, 36 k-points, bands at 8 k-points): 9 to 10 s each on 4 vCPUs (AMD EPYC).", "The learned potential PET-MAD, relaxation, and quasi-harmonic phonons in supercells (20-atom unit cell): 6.3 min on 4 vCPUs (AMD EPYC)."]}}